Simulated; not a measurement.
{"formula": "YAuS2", "space_group": "Pnma", "property": "Mössbauer parameters", "of": {"nucleus": "197Au"}, "method": {"name": "r²SCAN", "program": "dft", "known_error": "Those of linear gold(I) were 11 to 38% too small, and those of square-planar gold(III) up to 1.9 mm/s off, most of all where the measured one is near zero."}, "notes": ["Spin–orbit coupling is left out, which can move the gradients at and beside Au. In our tests it moved some heavy elements' by next to nothing, and Bi's in Bi₂Se₃ by over half.", "The remaining notes are on the crystal's structure and ground state.", "The gap in r²SCAN is typically 20 to 30% too narrow, by our tests."], "structure": {"cell": {"a": 12.948, "b": 4.11, "c": 7.221}, "sites": [["Y", "4c", 0.1449, 0.25, 0.0169], ["Au", "4c", 0.3972, 0.25, 0.0233], ["S", "4c", 0.2993, 0.25, 0.7549], ["S", "4c", 0.4499, 0.25, 0.3277]], "relaxed_in": "r²SCAN", "starting_structure": "a calculated one from the Open Quantum Materials Database"}, "values": {"sites": {"Au": {"isomer_shift_mm_per_s": null, "quadrupole_splitting_mm_per_s": -5.32, "Vzz_1e21_V_per_m2": -50.0, "asymmetry": 0.12, "Vzz_axis": "towards a neighbouring S"}}}, "ground_state": {"method": "r²SCAN", "program": "dft", "energy_above_hull_meV_per_atom": 32, "magnetic_order": "none"}, "notes_on_the_results": {"notes": ["The parameters are for atoms at rest. Velocities are for the γ ray of 77.3 keV. The splitting has the sign of eQVzz, for the ground level's tabulated quadrupole moment Q of +547 mb (Stone, IAEA, INDC(NDS)-0833, 2021).", "At Au the isomer shift comes out as +2.02 mm/s.", "By Löwdin's projections in the DFT code, Au's d orbitals hold 9.68 electrons, and dxy + dx²−y² − (dxz + dyz)/2 − dz² is +0.23, with z along the axis of Vzz. These counts move charge from anions to cations, so they compare only between sites with like neighbours, and to about 0.03 electron. A positive imbalance makes Vzz more positive, but uneven p orbitals, which aren't counted, often outweigh it.", "The isomer shift is against a source in Pt, from the density at the nucleus by a straight line that is fitted to the measured shifts of 12 sites. It misses those by nearly a fifth of their range, so the shift isn't given as a value."]}, "run_times": {"this_property": ["r²SCAN single point with electric field gradients (16 atoms, 135 k-points): 45 s on 4 vCPUs (Intel Xeon).", "r²SCAN single point (16 atoms, 135 k-points): 30 s on 4 vCPUs (AMD EPYC).", "Together these used 5.0 vCPU-minutes."]}}